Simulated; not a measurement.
{"formula": "Ti2GeC", "space_group": "P6_3/mmc", "property": "plasma frequency and Fermi velocity", "method": {"name": "r²SCAN", "program": "The DFT code and BoltzTraP2 26.3.1", "known_error": "In our tests on 28 metals, its plasma frequencies missed the measured ones by 13% in the median and were mostly too high, most of all in the magnets Fe and FeSn, at 1.7 and 2.6 times the measured."}, "notes": ["BoltzTraP2 interpolated the bands from 2560 irreducible k-points. The sums over the Fermi surface are at 300 K, without spin–orbit coupling. The plasma frequency is Drude's, unscreened. All electrons are taken to have one mean free path λ, which isn't calculated. Correlations that make electrons heavier are left out."], "values": {"plasma_frequency_eV": 4.72, "rms_fermi_velocity_1e5_m_per_s": 5.13, "resistivity_times_mean_free_path_1e-16_ohm_m2": 12.4, "lowest_plasma_frequency_eV": 4.17, "highest_plasma_frequency_eV": 4.97, "resistivity_times_mean_free_path_along_best_axis_1e-16_ohm_m2": 11.4, "resistivity_times_mean_free_path_along_worst_axis_1e-16_ohm_m2": 15.3}, "structure": {"cell": {"a": 3.086, "c": 12.896}, "sites": [["Ti", "4f", "1/3", "2/3", 0.5893], ["Ge", "2c", "1/3", "2/3", 0.25], ["C", "2a", 0, 0, 0]], "relaxed_in": "r²SCAN", "starting_structure": "a calculated one from the Materials Project"}, "ground_state": {"method": "r²SCAN", "program": "dft", "energy_above_hull_meV_per_atom": 0, "magnetic_order": "none"}, "notes_on_the_results": {"notes": ["The plasma frequency is 4.97 eV in the ab plane and 4.17 along c, with a root mean square of 4.72.", "The resistivity times λ is 11.4 × 10⁻¹⁶ Ω m² in the ab plane and 15.3 along c, with a harmonic mean of 12.4."]}, "run_times": {"this_property": ["r²SCAN single point with band energies, 2 runs (8 atoms, 507 k-points): 6 s (bands at 81 k-points) and 7 s (bands at 144 k-points) on 4 vCPUs (AMD EPYC).", "r²SCAN single point with band energies, 8 runs (8 atoms, 507 k-points): from 4 s (bands at 320 k-points) to 15 s (bands at 1,014 k-points) on 16 vCPUs (AMD EPYC), summing to 65 s.", "BoltzTraP2, band interpolation and Boltzmann transport, 5 runs (8 atoms, 7 bands): from 8 s (144 irreducible k-points) to 69 s (2,560 irreducible k-points) on 4 vCPUs (Intel Xeon), summing to 1.8 min.", "Together these used 26 vCPU-minutes."]}}